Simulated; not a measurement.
{"formula": "MoSi2", "space_group": "I4/mmm", "property": "the elastic constants, and the bulk, shear and Young's moduli", "method": {"name": "small strains, starting from the crystal as relaxed in vdW-DF3-opt2", "program": "VASP 6.6.1", "run_in": "vdW-DF3-opt2", "as_run": ["VASP strained the relaxed crystal, in vdW-DF3-opt2."], "in_general": "The cell is strained slightly along each independent direction, its atoms are relaxed, and the elastic constants are read from the stresses, in the ground state's own method and magnetic order. The moduli are Hill's means for a dense polycrystal at 0 K. They say how a perfect crystal gives at first, and nothing of when it yields or breaks. Our DFT code, VASP or ABINIT gives the forces and stresses, and our own scripts fit the constants to them. Outside our DFT code they also relax the atoms, and they correct VASP's stress for its cutoff."}, "notes": ["VASP strained the relaxed crystal, in vdW-DF3-opt2."], "structure": {"cell": {"a": 3.211, "c": 7.86}, "sites": [["Mo", "2a", 0, 0, 0], ["Si", "4e", 0, 0, 0.3354]], "relaxed_in": "vdW-DF3-opt2", "starting_structure": "a measured one from the Crystallography Open Database"}, "values": {"bulk_modulus_in_GPa": 207, "shear_modulus_in_GPa": 182, "Young's_modulus_in_GPa": 422}, "notes_on_the_results": {"notes": ["Elastic constants in GPa (atoms relaxed under strains of about 2%, x along a and y in the plane of a and b): C₁₁ = 398, C₁₂ = 112, C₁₃ = 88.4, C₃₃ = 496, C₄₄ = 195, C₆₆ = 192.", "A polycrystal, by Hill's mean: bulk modulus 207 GPa, shear modulus 182 GPa, Young's modulus 422 GPa, Poisson's ratio 0.16."]}, "run_times": {"this_calculation": ["The learned potential PET-OMat, finite-difference Hessian to precondition DFT's relaxation, 4 runs (3 atoms): 9 to 11 s each on 4 vCPUs (Intel Xeon), summing to 39 s.", "VASP, vdW-DF3-opt2 relaxation in a fixed cell for the elastic constants, 4 runs (3 atoms, 23×23×23 k-mesh, 2 steps): 3.8 to 12 min each on 16 vCPUs, summing to 31 min.", "Together these used 8.3 vCPU-hours."]}}